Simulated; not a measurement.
{"material": "amorphous Hf₉₀Si₁₀ oxide", "family": "amorphous high-κ oxides", "design": {"base": "Hf", "second": "Si", "second_percent": 10, "third": null, "third_percent": 0, "fourth": null, "fourth_percent": 0, "nitrogen": 0}, "nominal_atomic_percent": {"Hf": 30.0, "O": 66.67, "Si": 3.33}, "method": "One cell of this glass, which learned potentials quenched from the melt and DFT then relaxed. One cell's values scatter about the glass's. Springs kept the hot anions from pairing. So fast a quench leaves more disorder than a real glass has, and the composition may really crystallise or unmix. VASP then calculated the cells in r²SCAN+rVV10 at one k-point, without spin. A cell counts as relaxed if no force is over 0.15 eV/Å. A learned potential proposes how the ions follow a strain or a field, and directions in which it slides are pinned. That can leave one cell's modulus a fifth too high. The moduli are Voigt's averages, an upper bound. Neighbours are counted within 1.32 times the cation's usual distance to its three nearest anions, and their means are over the cations. The mean bond length averages each kind of bond's median. The formation energy is from the elements' crystals and molecules, whose runs had their own cutoff and k-meshes, with no correction. The electrons' responses are plain r²SCAN's. The spectrum is of independent electrons on a finer mesh, with the empty bands raised by HSE06's shift. Tauc's line is fitted where α is 30,000 to 200,000 per cm, and no gap is given where it ends well below the cells' lowest transitions. The index is at 633 nm, from ε∞ in a finite field, with that spectrum's dispersion.", "check_against_measurements": {"summary": "Against measurements on dense films and bulk glasses of oxides and oxynitrides, this method's mean error, and its root-mean-square error in a change, were: density 1% low and 5% (45 cases); Young's modulus 18% low and 21% (29 cases); index 1% high and 3% (34 cases); dielectric constant κ 3% low and 37% (76 cases); Tauc gap 13% low and 23% (31 cases, and 1 with no value). Over amorphous materials of all sorts, they were 1% high and 2% for 50 bond lengths, and 1% high and 13% for 53 coordination numbers. No formation energy or thermal conductivity was compared.", "properties": {"density": {"bar": "met", "least_change_taken_as_resolved": "12%"}, "Young's modulus": {"bar": "missed, with an error in a change of 21% (23% among films), against a bar of 11% and 64% for predicting no change", "least_change_taken_as_resolved": "26%"}, "refractive index": {"bar": "missed, with an error in a change of 4.1% among films, against a bar of 3.5% and 19% for predicting no change", "least_change_taken_as_resolved": "7%"}, "dielectric constant κ": {"bar": "missed, with an error in a change of 37% (45% among films), against a bar of 15% and 90% for predicting no change", "least_change_taken_as_resolved": "57%"}, "Tauc gap": {"bar": "missed, with an error in a change of 23%, against a bar of 9% and 39% for predicting no change", "least_change_taken_as_resolved": "26%"}, "mean bond length": {"bar": "missed, with an error in a change of 2.7% among films, against a bar of 2% and 22% for predicting no change", "least_change_taken_as_resolved": "4%"}, "mean coordination number": {"bar": "missed, with an error in a change of 13% (15% among films), against a bar of 10% and 69% for predicting no change", "least_change_taken_as_resolved": "17%"}}}, "atoms_in_the_cell": {"Hf": 30, "O": 66, "Si": 3}, "density_g_per_cm3": 8.787, "youngs_modulus_gpa": 161.033, "mean_coordination": 6.121, "mean_bond_length_angstrom": 2.067, "formation_energy_ev_per_atom": -3.658, "static_dielectric_constant": 17.871, "refractive_index": 2.043, "tauc_gap_ev": 5.7, "bulk_modulus_gpa": 141.53, "shear_modulus_gpa": 61.446, "electronic_dielectric_constant": 4.06, "hse06_gap_between_levels_at_gamma_ev": 5.597, "failures": [], "structure_from_the_learned_potential": {"cubic_cell_side_angstrom": 10.747, "positions_angstrom": {"Hf": [[3.403, 8.109, 10.734], [1.241, 5.747, 9.485], [7.873, 1.615, 1.5], [0.693, 10.499, 9.56], [10.567, 8.28, 7.158], [8.518, 2.824, 4.75], [0.086, 0.815, 5.758], [6.539, 10.055, 9.544], [10.037, 4.572, 7.016], [0.526, 6.064, 1.771], [3.16, 2.691, 10.35], [3.223, 1.189, 4.802], [10.15, 2.823, 9.92], [2.31, 3.444, 7.073], [8.609, 6.522, 4.191], [3.034, 9.069, 7.443], [4.895, 10.625, 1.611], [2.549, 9.147, 3.605], [0.422, 1.112, 2.342], [1.472, 6.52, 4.855], [3.174, 3.803, 3.015], [5.277, 6.897, 3.425], [8.645, 7.489, 9.613], [6.935, 3.975, 9.125], [7.339, 9.941, 3.755], [6.651, 7.447, 6.982], [9.563, 9.002, 1.525], [7.845, 4.903, 1.462], [4.308, 5.845, 8.363], [5.101, 3.607, 5.311]], "O": [[0.273, 4.654, 0.194], [9.525, 5.49, 2.667], [10.287, 7.075, 5.359], [3.338, 7.437, 4.309], [8.86, 0.027, 2.409], [2.026, 2.19, 2.662], [7.674, 10.702, 7.978], [0.368, 10.192, 0.971], [0.603, 3.629, 8.345], [9.999, 1.045, 9.134], [8.002, 3.174, 0.034], [1.808, 6.822, 0.391], [9.88, 2.52, 6.338], [1.158, 10.652, 4.103], [7.033, 9.273, 5.795], [10.322, 8.786, 9.17], [9.063, 4.753, 5.228], [3.489, 2.091, 8.418], [1.051, 10.047, 7.493], [4.925, 10.59, 8.22], [6.643, 0.674, 0.244], [7.916, 0.756, 5.234], [3.765, 0.018, 3.303], [6.936, 3.343, 5.745], [4.687, 1.643, 6.212], [2.819, 3.294, 5.058], [4.637, 7.662, 7.246], [9.579, 9.936, 6.265], [5.919, 4.507, 1.389], [6.363, 5.596, 7.891], [4.331, 6.501, 1.741], [1.638, 5.157, 3.266], [6.128, 2.297, 8.365], [5.001, 4.238, 9.88], [8.73, 8.448, 3.355], [1.715, 7.835, 6.419], [8.62, 7.552, 7.444], [3.335, 4.282, 0.979], [7.901, 3.192, 2.814], [4.709, 6.545, 10.232], [1.378, 1.82, 10.36], [1.199, 4.99, 6.229], [6.769, 6.689, 5.11], [2.677, 7.152, 8.758], [4.592, 2.452, 3.697], [4.62, 5.043, 4.006], [8.196, 9.131, 0.087], [1.771, 1.571, 6.366], [6.442, 0.683, 2.76], [8.852, 3.902, 8.486], [0.936, 7.726, 3.092], [5.791, 8.89, 3.086], [10.207, 1.745, 3.993], [9.895, 7.227, 0.665], [5.094, 9.296, 0.065], [4.062, 1.373, 0.647], [3.112, 9.128, 1.686], [4.106, 4.467, 6.869], [6.801, 8.149, 8.965], [7.144, 6.361, 2.671], [2.731, 4.554, 8.964], [7.819, 5.755, 10.344], [10.51, 6.292, 8.269], [9.915, 2.073, 1.138], [3.252, 10.001, 5.674], [2.601, 9.585, 9.506]], "Si": [[7.999, 10.417, 6.473], [4.882, 1.425, 7.83], [4.714, 5.26, 0.602]]}}, "structure_relaxed_by_dft": {"cubic_cell_side_angstrom": 10.707, "positions_angstrom": {"Hf": [[3.381, 8.074, 10.705], [1.238, 5.716, 9.439], [7.837, 1.621, 1.494], [0.697, 10.476, 9.533], [10.531, 8.258, 7.133], [8.5, 2.824, 4.733], [0.082, 0.808, 5.753], [6.524, 9.993, 9.531], [9.995, 4.586, 6.979], [0.533, 6.023, 1.768], [3.153, 2.681, 10.307], [3.189, 1.206, 4.752], [10.099, 2.822, 9.879], [2.303, 3.424, 7.049], [8.569, 6.5, 4.16], [3.043, 9.059, 7.417], [4.886, 10.568, 1.616], [2.537, 9.116, 3.613], [0.423, 1.111, 2.336], [1.466, 6.496, 4.845], [3.195, 3.815, 3.004], [5.264, 6.882, 3.415], [8.624, 7.445, 9.573], [6.907, 3.944, 9.058], [7.32, 9.925, 3.74], [6.62, 7.425, 6.954], [9.535, 8.962, 1.53], [7.827, 4.882, 1.444], [4.288, 5.826, 8.316], [5.104, 3.583, 5.304]], "O": [[0.266, 4.623, 0.2], [9.491, 5.454, 2.654], [10.243, 7.03, 5.35], [3.338, 7.399, 4.287], [8.827, 0.027, 2.397], [2.031, 2.178, 2.699], [7.636, 10.657, 7.961], [0.368, 10.156, 0.964], [0.603, 3.65, 8.323], [9.951, 1.045, 9.08], [7.964, 3.154, 0.019], [1.795, 6.788, 0.389], [9.874, 2.539, 6.312], [1.141, 10.611, 4.096], [6.986, 9.243, 5.769], [10.295, 8.754, 9.143], [9.01, 4.746, 5.202], [3.469, 2.06, 8.385], [1.041, 10.039, 7.456], [4.879, 10.503, 8.166], [6.609, 0.664, 0.249], [7.892, 0.769, 5.222], [3.751, 0.016, 3.284], [6.933, 3.317, 5.781], [4.668, 1.63, 6.175], [2.825, 3.317, 5.044], [4.609, 7.639, 7.216], [9.529, 9.889, 6.24], [5.896, 4.475, 1.397], [6.339, 5.571, 7.84], [4.314, 6.478, 1.73], [1.635, 5.132, 3.264], [6.102, 2.242, 8.345], [4.998, 4.205, 9.844], [8.7, 8.421, 3.355], [1.711, 7.835, 6.368], [8.584, 7.534, 7.402], [3.31, 4.274, 0.963], [7.871, 3.192, 2.807], [4.68, 6.511, 10.182], [1.365, 1.805, 10.323], [1.203, 4.988, 6.228], [6.733, 6.66, 5.077], [2.639, 7.123, 8.702], [4.58, 2.446, 3.686], [4.631, 5.025, 3.994], [8.169, 9.101, 0.082], [1.773, 1.571, 6.329], [6.418, 0.706, 2.762], [8.824, 3.887, 8.442], [0.915, 7.699, 3.08], [5.774, 8.87, 3.055], [10.161, 1.741, 3.977], [9.842, 7.181, 0.667], [5.076, 9.24, 0.061], [4.043, 1.364, 0.652], [3.094, 9.092, 1.685], [4.107, 4.426, 6.861], [6.771, 8.092, 8.934], [7.122, 6.353, 2.633], [2.737, 4.523, 8.945], [7.78, 5.713, 10.279], [10.441, 6.283, 8.259], [9.874, 2.068, 1.132], [3.24, 9.967, 5.635], [2.589, 9.552, 9.475]], "Si": [[7.956, 10.382, 6.453], [4.855, 1.386, 7.787], [4.702, 5.233, 0.593]]}}, "run_times": ["melt and quench on the learned potential PET-MAD-S 1.6 (with VASP's single points, to correct its pressure), 6 runs (99 to 102 atoms): 4,457 to 9,176 s each on 4 vCPUs (AMD EPYC, Intel Xeon).", "r²SCAN+rVV10 relaxation in VASP, 6 runs (99 to 102 atoms): 257 to 559 s each on 16 vCPUs (AMD EPYC, Intel Xeon).", "r²SCAN response to a field in VASP, 4 runs (99 to 102 atoms): 782 to 2,155 s each on 16 vCPUs (AMD EPYC, Intel Xeon).", "r²SCAN+rVV10 force constants in VASP, 4 runs (99 to 102 atoms): 500 to 1,377 s each on 16 vCPUs (AMD EPYC, Intel Xeon).", "r²SCAN+rVV10 elastic constants in VASP, 5 runs (99 to 102 atoms): 797 to 1,768 s each on 16 vCPUs (AMD EPYC, Intel Xeon).", "HSE06 levels in VASP, 4 runs (99 to 102 atoms): 162 to 209 s each on 16 vCPUs (AMD EPYC, Intel Xeon).", "r²SCAN optical spectrum in VASP, 4 runs (99 to 102 atoms): 736 to 993 s each on 16 vCPUs (AMD EPYC).", "r²SCAN+rVV10 elastic constants in VASP, with no result: 864 s on 16 vCPUs (AMD EPYC)."]}